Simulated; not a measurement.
{"fragment": "CH3CH(CH2)OH", "formula": "C3H7O", "face": "Ni(111)", "about": "Part of a network of reactions for the thermal atomic layer deposition of Ni on itself. The slab was cut from the crystal at rev-vdW-DF2's lattice (a = 3.497 Å), and is 6.1 Å thick, with its lowest 50% of atoms held. It's a magnet in rev-vdW-DF2, with up to 0.7 μB on an atom, and the learned potentials that proposed its structures take no spin. In rev-vdW-DF2's tests of this slab with Cl, CO and an adatom, a finer k-mesh than the energies' moved an energy of adsorption by up to 0.01 eV (0.8%), a wider cell (where the site was the same) by 0.007 eV (0.4%), and more held layers by 0.01 eV (0.6%), where the percentages are of those energies' mean size. r²SCAN+rVV10 makes the clean slab a stronger magnet than rev-vdW-DF2 does (0.81 μB an atom against 0.65), and can stand apart on it: counted from CH₄ and H₂, it puts a C atom 0.48 eV higher, against at most 0.13 on the pure metals without spin.", "method": "Plane-wave PAW DFT. rev-vdW-DF2 made the structures and vibrations, from starts that learned potentials proposed, and r²SCAN+rVV10, optB88-vdW and RPBE are single points on those structures. optB88-vdW is close kin to rev-vdW-DF2, so their agreement shows little, and RPBE has no dispersion, so it binds large fragments too weakly. A star marks what is adsorbed. Each fragment is alone in its cell on a clean face, where a film that grows is crowded and rough. Energies are electronic, with no zero-point energy unless they say so. The slab is Ni64, with its lowest 32 atoms held, in a cell of 0.85 nm² by 25 Å, with a dipole correction. Its k-mesh is 2×2 shifted for structures and 3×3 shifted for energies, which are extrapolated from a Gaussian smearing of 0.2 eV. Each energy had a search for lower electronic states. rev-vdW-DF2's also tested for a magnet, and the other methods have spin only where it found one. Free molecules and solids were relaxed in rev-vdW-DF2 too, in cells and meshes of their own, and each method has one cutoff for them and the slab. Atoms count as bonded within 1.22 times the sum of their covalent radii plus 0.1 Å, and hollows of different stacking aren't told apart. Wavenumbers are with the slab held still, so by the reduced mass the stretch of a bond to one of its atoms is too low, by up to about half where that atom is much the lighter.", "search": "The learned potential PET-MAD relaxed 112 starts, which were made by docking it at random sites. It then tried 64 changes to the lowest. Another learned potential relaxed 144 more starts. DFT relaxed 5 of the proposed structures.", "known_errors": ["Against 9 binding energies of H, O and small molecules on Ru, Rh and Ir, derived from measurements, the mean absolute error was 0.33 eV (29% of the mean size) in rev-vdW-DF2, 0.49 (43%) in r²SCAN+rVV10, 0.33 (29%) in optB88-vdW and 0.29 (25%) in RPBE. In rev-vdW-DF2, all of them were too strong. RPBE's error is mostly that of NH₃ and two alkanes, which it binds too weakly or not at all. In rev-vdW-DF2, 7 differences between them of over 0.2 eV (0.61 on average) were 25% off, and 100% had the right sign. So rev-vdW-DF2 missed our pass mark (0.2 eV and 25%, with differences under 50% off and 85% right in sign). Trends between faces are barely tested. No measured case had a halogen, a precursor or a large ligand, or was on Mo or a compound.", "A random 75 early fragments were searched again, about three times as hard and from another seed. In rev-vdW-DF2 that found a state over 0.1 eV lower (3% of a mean formation energy) in 6 of them, by at most 0.8 eV. The larger ones among them had had about 50 to 65 starts on PET-MAD, where later ones have 112."], "first_starts_that_became_something_else_on_PET-MAD": {"CH3C(CH2)OH* + H*": 9, "CH3CHCH2* + OH*": 3}, "formation_energy_eV": {"reaction": "3 CH4(g) + H2O(g) → CH3CH(CH2)OH* + 3.5 H2(g)", "rev-vdW-DF2": 2.1, "r²SCAN+rVV10": 2.19, "optB88-vdW": 2.02, "RPBE": 3.52, "range": "1.50 eV, 61% of their mean size (0.17 eV without RPBE)", "signs": "agree"}, "in_rev-vdW-DF2": {"bonded": "C to 1 Ni; O to 1 Ni", "bonds_to_the_slab_Å": {"C1–Ni(s)": [1.96], "O10–Ni(s)": [2.05]}, "own_bonds_Å": {"C1–C4": 1.51, "C4–C6": 1.52, "C4–O10": 1.47}, "bader_charge_e": -0.16, "bader_charges_e": {"C1": -0.15, "C4": 0.42, "C6": 0.02, "O10": -1.04}, "work_function_eV": {"clean": 5.33, "with_it": 4.27}, "d_band_centre_of_the_bonded_atoms_when_clean_eV": -1.46, "moment_of_the_cell_μB": {"clean": 41.45, "with_it": 41.03}, "largest_move_of_a_slab_atom_Å": 0.16, "wavenumbers_cm-1": "49 87 94 129 194 243 255 391 466 490 550 640 786 902 947 998 1044 1073 1117 1222 1298 1325 1353 1381 1436 1439 2840 2912 2938 2970 3004 3024 3579", "poses_and_their_eV_above_it_on_the_structures_mesh": [["C to 1 Ni; O to 1 Ni", 0.0], ["C to 2 Ni; O to 1 Ni", 0.01], ["C to 2 Ni; H to 1 Ni; O to 1 Ni", 0.02], ["C to 1 Ni; O to 1 Ni", 0.06]], "structure_Å": "C1 0.00 0.00 2.11; H2 0.91 0.51 2.45; H3 -0.87 0.60 2.45; C4 -0.05 -1.38 2.73; H5 0.86 -1.95 2.46; C6 -0.23 -1.36 4.24; H7 -0.28 -2.38 4.66; H8 -1.14 -0.81 4.52; H9 0.63 -0.86 4.71; O10 -1.21 -2.08 2.15; H11 -1.24 -3.00 2.48; Ni(s) 0.03 0.03 0.15; Ni(s) -1.23 -2.14 0.09"}, "run_times": ["a search for a fragment's poses with the learned potential PET-MAD (75 atoms): 461 s on 16 vCPUs (Intel Xeon).", "relaxations with a learned potential, and not DFT (75 atoms): 20 s on one shared H100.", "rev-vdW-DF2 relaxation of a slab, 6 runs (64 to 75 atoms): 78 to 542 s each on 16 vCPUs (AMD EPYC, Intel Xeon).", "rev-vdW-DF2 single point on a slab, with a search for lower electronic states, 4 runs (64 to 75 atoms): 123 to 237 s each on 16 vCPUs (AMD EPYC).", "r²SCAN+rVV10 single point on a slab, with a search for lower electronic states, 2 runs (64 to 75 atoms): 672 to 859 s each on 16 vCPUs (AMD EPYC, Intel Xeon).", "optB88-vdW single point on a slab, with a search for lower electronic states, 2 runs (64 to 75 atoms): 419 to 463 s each on 16 vCPUs (Intel Xeon).", "RPBE single point on a slab, with a search for lower electronic states, 2 runs (64 to 75 atoms): 187 to 426 s each on 16 vCPUs (AMD EPYC, Intel Xeon).", "rev-vdW-DF2 force constants of an adsorbate by finite differences in the DFT code, 2 runs (75 atoms): 749 to 918 s each on 16 vCPUs (AMD EPYC)."]}